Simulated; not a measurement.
{"formula": "Sc4Mg5Co2", "space_group": "P2/m", "property": "magnetic ground state among collinear orders", "method": {"name": "r²SCAN", "program": "dft", "known_error": "On metals of V to Ni other than oxides and halides in our tests, it told rightly whether a magnet has a net moment or is an antiferromagnet in 82 of 96, made strong magnets' net moments 14% too large on average, and gave moments to 13 of 22 that have no magnetic order. Its competing phases and elements may have used any of our builds. Put on one zero, their energies agreed within 0.13 meV per atom in nine of ten, but about one magnetic run in fifty ended in another state."}, "notes": ["The moments are spins alone, and a site's is that within a sphere whose radius is about 0.4 of its atom's shortest bond.", "A label such as Sc1 counts that element's sites, in the structure's order.", "r²SCAN puts the magnetic metals Cr, Fe and Co too low in energy beside many of their compounds, so one that has been made can seem unstable, most of all where that element is among its competing phases.", "Plain r²SCAN's moments in the antiferromagnetic metals that we tested were about right where the measured ones are large, but 1 to 2 μB too high where those are about 2 μB or less. Plain r²SCAN also gives moments, small or large, to many metals that have no magnetic order."], "caution": "Some of these results are doubtful; see the notes after them.", "values": {"magnetic_order": "antiferromagnetic", "kind_of_order_is_decided_in_this_method": false, "net_moment_μB_per_formula_unit": 0.0, "site_moments_μB": {"Sc1": [0.17, -0.17], "Sc2": [0.16, -0.16], "Co": [1.02, -1.02]}, "list_of_orders": [{"order": "the ground state's order (spins opposed in none of the Co–Co pairs at 2.63 Å, all at 7.00 Å, none at 7.04 Å and none at 7.25 Å)", "energy_meV_per_magnetic_atom": -0.2}, {"order": "parallel spins on Co", "energy_meV_per_magnetic_atom": 0}, {"order": "spins opposed in none of the Co–Co pairs at 2.63 Å, none at 7.00 Å, none at 7.04 Å and all at 7.25 Å", "energy_meV_per_magnetic_atom": 2.4}, {"order": "spins opposed in none of the Co–Co pairs at 2.63 Å, all at 7.00 Å, none at 7.04 Å and all at 7.25 Å", "energy_meV_per_magnetic_atom": 2.9}, {"order": "spins opposed in all of the Co–Co pairs at 2.63 Å, none at 7.00 Å, all at 7.04 Å and none at 7.25 Å", "energy_meV_per_magnetic_atom": 27}]}, "structure": {"cell": {"a": 7.683, "b": 3.266, "c": 9.322, "beta": 94.6}, "sites": [["Sc", "2m", 0.3074, 0, 0.5547], ["Sc", "2m", 0.3284, 0, 0.171], ["Mg", "1b", 0, 0.5, 0], ["Mg", "2n", 0.0446, 0.5, 0.3357], ["Mg", "2n", 0.3313, 0.5, 0.857], ["Co", "2n", 0.4305, 0.5, 0.3663]], "relaxed_in": "r²SCAN", "starting_structure": "a calculated one from the Alexandria database"}, "ground_state": {"method": "r²SCAN", "program": "dft", "energy_above_hull_meV_per_atom": 88}, "notes_on_the_results": {"notes": ["By their coarse meshes of k-points, the list's energies can be several meV off.", "The magnetic order is undecided, since the lowest states are too close to rank with confidence. One of them has a net moment of 0.4 μB per formula unit, and the values are for another. Spins are parallel out to 6.53 Å, and opposed in all of the Co–Co pairs at 7.00 Å and in none at 7.04 Å. The spins form (001) layers 2.5 to 6.8 Å apart, two up and two down.", "This is the lowest state found from 17 collinear starts. The list's distances and energies, per Co, are from rougher runs with fewer k-points, on the structure relaxed from parallel spins. With the full k-points, and relaxed only where that promised a gain, this state lies 0.7 meV per Co below the state whose large Co spins are parallel. Relaxing this order promised next to no gain, so its structure is the one to which the parallel start relaxed. The list leaves out further states, from +27 up."]}}